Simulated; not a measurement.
{"formula": "C3H12GaP", "space_group": "P2_1/m", "property": "spin–orbit splittings at the band edges", "method": {"name": "r²SCAN with spin–orbit coupling", "program": "dft", "known_error": "In our tests on 11 semiconductors with no atom heavier than tellurium, r²SCAN's split-off energies were typically 5% under the measured ones (in Carrier and Wei, arXiv:cond-mat/0403409), while its gaps are usually too narrow, and its spin splittings have had only one test against measurement (Sakano et al., arXiv:1205.3005)."}, "notes": ["The bands, and so the gap, were made self-consistent with spin–orbit coupling, with no atom moved.", "The crystal has an inversion, which with time reversal keeps every level twofold, so no band's spins are split.", "Coordinates of k are in the reciprocal axes of the conventional cell.", "The remaining notes are on the crystal's structure and ground state.", "In a crystal of molecules, the gap in r²SCAN+rVV10 was typically 35 to 45% narrower than by G₀W₀ in our tests."], "structure": {"cell": {"a": 5.785, "b": 9.009, "c": 7.02, "beta": 114.9}, "sites": [["Ga", "2e", 0.1101, 0.25, 0.1253], ["C", "2e", 0.7932, 0.25, 0.5783], ["C", "4f", 0.2699, 0.0911, 0.7371], ["P", "2e", 0.1123, 0.25, 0.7868], ["H", "2e", 0.7974, 0.25, 0.4242], ["H", "2e", 0.8185, 0.25, 0.0769], ["H", "4f", 0.1853, -0.0109, 0.7625], ["H", "4f", 0.2493, 0.103, 0.2327], ["H", "4f", 0.2529, 0.0941, 0.576], ["H", "4f", 0.3083, 0.6516, 0.4075], ["H", "4f", 0.4712, 0.0932, 0.8458]], "relaxed_in": "r²SCAN+rVV10", "starting_structure": "a measured one from the Crystallography Open Database"}, "values": {"r²SCAN_gap_without_the_coupling_eV": 5.35, "r²SCAN_gap_with_the_coupling_eV": 5.35, "valence_top_at": "near k = (0.06, 0, −0.02)", "conduction_bottom_at": "zone-boundary point k = (0, 0, 0.5)", "valence_spin_splitting_meV": 0, "valence_spin_splitting_coefficient_α_eV_Å": 0, "conduction_spin_splitting_meV": 0, "conduction_spin_splitting_coefficient_α_eV_Å": 0}, "ground_state": {"method": "r²SCAN+rVV10", "program": "dft", "energy_above_hull_meV_per_atom": 144, "magnetic_order": "none"}, "notes_on_the_results": {"notes": ["Without the coupling, neither edge is a threefold level that lies clear of the other bands, so no split-off energy is given.", "The remaining notes are on the crystal's structure and ground state.", "Its volume ends 5% smaller than in the measured structure from which it began. The calculation leaves out thermal and zero-point expansion."]}, "run_times": {"this_property": ["r²SCAN single point (34 atoms, 32 k-points): 12 s on 4 vCPUs (AMD EPYC).", "r²SCAN single point (34 atoms, 108 k-points): 9 s on 16 vCPUs (AMD EPYC).", "r²SCAN single point with band energies, 3 runs (34 atoms, 32 k-points): from 6 s (bands at 21 k-points) to 11 s (bands at 86 k-points) on 16 vCPUs (AMD EPYC), summing to 23 s.", "r²SCAN+SOC single point with band energies (34 atoms, 32 k-points, with a search for the band edges over many further k-points): 13 s on 16 vCPUs (AMD EPYC).", "Together these used 13 vCPU-minutes."]}}